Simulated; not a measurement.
{"defect": "H in place of O", "place": "10.0 Å from the electrode's outer plane at interface 1, in the monoclinic HfO₂", "stack": "monoclinic HfO₂(010) between TiN(001) electrodes with 3.7 more O per nm²", "series": ["H in place of O, in a stack of monoclinic HfO₂(010) between TiN(001) electrodes with 3.7 more O per nm², by its depth", "Impurities in place of O in the middle of the oxide, in a stack of monoclinic HfO₂(010) between TiN(001) electrodes with 3.7 more O per nm², by the element", "H in place of O in the middle of the oxide, for monoclinic HfO₂ between electrodes, by the electrode"], "model": "The clean cell has 296 atoms and an area of 107 Å², with sides of 10.6 and 10.7 Å. It repeats the electrode and the oxide with no vacuum, so it's a shorted capacitor with two interfaces, whose outer planes of metal are 21.8 Å apart. The electrode is 5 atomic planes of rock-salt TiN(001). It's strained by +2.5% and −3.0% in the plane, to fit the oxide, which has r²SCAN's lattice. The oxide has 4 O atoms beyond its formula for each interface. From interface 1 to 2, its planes of 8 cations have 12, 16, 16, 16, 16, 16, 16 and 12 O atoms before, between and after them. The learned potential PET-MAD annealed its faces from 2200 K, with springs that kept the electrode whole and the layers from mixing. r²SCAN took the lowest of 3 such stacks, tried 14 local disturbances on it (none of the last round lowered it by over 0.06 eV), and relaxed its atoms and period. It is one model, and a real interface has many structures. ", "method": "Plane-wave PAW DFT, with waves that fade out about a cutoff of 510 eV and end at 561, a shifted 2×2×1 k-mesh and 0.2 eV of Gaussian smearing, extrapolated to none. The meta-GGA r²SCAN and the screened hybrid HSE06 each relaxed all the atoms, and the meta-GGA LAK is a single point on r²SCAN's structures. Each functional's last run had a search for lower electronic states, and a free spin unless a note says otherwise. A hybrid gives the oxide the widest gap of these, and is the least suited to the metal. The learned potential PET-MAD relaxed 13 starts at this site. r²SCAN relaxed 1 of the resulting forms, and then the lowest with its ions moved as for a higher and a lower charge. HSE06 began from r²SCAN's lowest, from any near rival of another charge, and with those moves if a level lay near the Fermi level. Before r²SCAN's lowest form was chosen, another learned potential relaxed 64 distortions of the best so far, which gave no new form to try. The lattice is the clean stack's. Every formation energy includes r²SCAN's step to a 4×4×1 mesh, which is −0.02 eV. The oxide's band edges are its bulk's in the same functional, lined up by the potential at its inner atoms. The cell is neutral, so any charge on the defect comes from the electrodes, whose Fermi level sets it. Every value is for this cell's 9.4 × 10¹³ defects per cm², with no correction to a lone defect. Inside the oxide that density favours smaller charges, lowers a positive defect's levels and raises a negative one's. No value has vibrations or temperature.", "known_errors": "Against 10 measured barriers for electrons, in stacks with stoichiometric interfaces, HSE06 was 1.34 eV off on average (42% of their size), mostly too low. That failed our check, as it did no better between like cases than predicting no change. Against 8 measured barriers for electrons, in stacks with oxidised interfaces, HSE06 was 0.80 eV off on average (25% of their size), mostly too low. That failed our check, as it did no better between like cases than predicting no change. A defect's shift of the barrier had the measured sign in 9 of 9 cases in HSE06, as a median over sites, though 7 of those medians were under 0.1 eV. No formation energy or size of a shift was checked. Where this model's barriers differ from a real gate's, a defect inside the oxide can take another charge there, and its energy differs by about its charge times that. In r²SCAN, doubling the cell's area (at one k-point) lowered the formation energies of charged defects inside the oxide by 0.07 to 0.21 eV in HfO₂ (four cases, averaging 3.5% of their mean size) and by 0.4 to 0.5 eV in SiO₂ (three, 23%). It moved two in amorphous Al₂O₃ by −0.1 and +0.7 eV, the second of which had rebuilt the small cell's glass, and two at an interface by up to 0.06 eV. A harder search, from other random starts, agreed within 0.02 eV in 22 of 23 sampled cases, and lowered one O vacancy in a glass by 1.4 eV (23%). Both used only PET-MAD. Further starts from another learned potential lowered 5 of 50 cases by over 0.1 eV, by a median of 0.4 eV (19%) and up to 4.8, and the method says whether this case had those. No search annealed, so a lower form can still be missed, above all in a glass.", "notes": ["In HSE06 and r²SCAN the bonding also changed over 5 Å from the defect (N21–Hf278, N116–Hf130, Hf130–O149 and O258–Hf278), which is particular to this model, and the bands' shifts include that dipole."], "conventions": "A formation energy exchanges atoms with H₂ molecules and O₂ molecules. Edges and peaks count from the Fermi level, and the near atoms' places from the defect, with z rising through the oxide from interface 1 to 2. The barrier runs from the Fermi level to the oxide's conduction edge, and HSE06's is for its own relaxed stack. The bands' shift fades towards a far electrode because the two are shorted. A peak is one in the density of Kohn–Sham states on the oxide's atoms near the defect, between −5 and +2.8 eV, and isn't a charge transition level. An orbital of both spins that lay wholly on those atoms would count as two states. The defect's charge state counts from the clean site, and is inferred from the count of electrons, the spin and the electrode's gain of Bader electrons, where those agree. Other charge states are given if they were found within 0.7 eV in r²SCAN, or 0.35 in HSE06. The electrode's gain is a tenth to four fifths of the charge, since the oxide's polarisation offsets part of it, and its outer layer can take part.", "the_site_in_the_clean_stack_in_r²SCAN": [{"atom": "O198", "bonds_angstrom": ["Hf 2.03", "Hf 2.06", "Hf 2.13"], "bader_charge": -1.34}], "formation_energy_eV": {"HSE06": 4.75, "LAK": 4.76, "r²SCAN": 4.73}, "inferred_charge_state": {"HSE06": "+1", "LAK": "+1", "r²SCAN": "+1"}, "electron_barrier_of_the_clean_interface_eV": {"HSE06": 1.87, "LAK": 1.81, "r²SCAN": 1.71}, "agreement_of_the_functionals": {"formation_energy": "the same sign in all, with a spread of 0.03 eV, or 1% of its mean size"}, "relaxed_structure": {"HSE06": {"bonds_angstrom": {"H297": {"Hf206": 2.12, "Hf202": 2.19, "Hf182": 2.19}}, "new_bonds_between_host_atoms_angstrom": {"N21–Hf278": 2.62, "N116–Hf130": 2.6}, "broken_bonds_angstrom": {"Hf130–O149": 3.08, "O258–Hf278": 3.06}, "largest_move_of_a_host_atom_angstrom": {"within 5 Å": 0.14, "beyond": 0.36}, "near_atoms_angstrom": {"H297": [0.0, 0.0, 0.0], "Hf206": [0.06, 1.76, 1.18], "Hf202": [-1.72, -1.14, 0.74], "Hf182": [1.01, -1.18, -1.55], "O192": [-0.44, -2.36, -0.45], "O210": [-1.6, 0.61, 1.79], "O186": [2.56, -0.04, -0.69], "O185": [-2.56, -0.07, -0.77], "O222": [1.03, 0.59, 2.51], "O174": [0.96, 0.58, -2.59], "O190": [-1.3, 2.53, -0.4], "O194": [1.32, 2.55, -0.33], "O218": [-0.31, -1.97, 2.22], "O195": [2.18, -2.52, -0.36], "Hf177": [-2.56, 1.66, -1.9], "O170": [-0.3, -2.0, -3.0], "Hf178": [2.7, 1.64, -1.89]}}, "r²SCAN": {"bonds_angstrom": {"H297": {"Hf206": 2.11, "Hf182": 2.18, "Hf202": 2.19}}, "new_bonds_between_host_atoms_angstrom": {"N21–Hf278": 2.64, "N116–Hf130": 2.62}, "broken_bonds_angstrom": {"Hf130–O149": 3.1, "O258–Hf278": 3.08}, "largest_move_of_a_host_atom_angstrom": {"within 5 Å": 0.13, "beyond": 0.36}}}, "electrons": {"HSE06": {"oxide_edges_nearest_the_defect_in_the_clean_stack_eV": {"valence": -3.81, "conduction": 1.87}, "those_edges_as_the_layer_of_defects_shifts_them_eV": {"valence": -4.01, "conduction": 1.67}, "peaks_that_it_adds_in_that_gap": "none found", "bader_electrons_gained_by_the_electrode": 0.58, "bader_charges": {"H297": -0.64, "Hf206": 2.71, "Hf202": 2.73, "Hf182": 2.73}, "their_changes_from_the_clean_stack": {"Hf206": -0.06, "Hf202": -0.04, "Hf182": -0.04}, "spin_on_the_near_atoms_muB": 0.0, "shift_of_the_oxide's_bands_eV_by_distance_from_that_interface": {"4 Å": -0.04, "7 Å": -0.16, "11 Å": -0.19, "15 Å": -0.1, "18 Å": -0.01}}, "LAK": {"oxide_edges_nearest_the_defect_in_the_clean_stack_eV": {"valence": -2.99, "conduction": 1.81}, "those_edges_as_the_layer_of_defects_shifts_them_eV": {"valence": -3.2, "conduction": 1.61}, "peaks_that_it_adds_in_that_gap": "none found", "bader_electrons_gained_by_the_electrode": 0.58, "bader_charges": {"H297": -0.66, "Hf206": 2.72, "Hf182": 2.74, "Hf202": 2.74}, "their_changes_from_the_clean_stack": {"Hf206": -0.06, "Hf182": -0.04, "Hf202": -0.04}, "spin_on_the_near_atoms_muB": 0.0, "shift_of_the_oxide's_bands_eV_by_distance_from_that_interface": {"4 Å": -0.05, "7 Å": -0.17, "11 Å": -0.2, "15 Å": -0.11, "18 Å": -0.02}}, "r²SCAN": {"oxide_edges_nearest_the_defect_in_the_clean_stack_eV": {"valence": -2.87, "conduction": 1.71}, "those_edges_as_the_layer_of_defects_shifts_them_eV": {"valence": -3.07, "conduction": 1.51}, "peaks_that_it_adds_in_that_gap": "none found", "bader_electrons_gained_by_the_electrode": 0.57, "bader_charges": {"H297": -0.64, "Hf206": 2.67, "Hf182": 2.69, "Hf202": 2.68}, "their_changes_from_the_clean_stack": {"Hf206": -0.06, "Hf182": -0.04, "Hf202": -0.04}, "spin_on_the_near_atoms_muB": 0.0, "shift_of_the_oxide's_bands_eV_by_distance_from_that_interface": {"4 Å": -0.04, "7 Å": -0.16, "11 Å": -0.19, "15 Å": -0.11, "18 Å": -0.02}}}, "run_times": ["search of the defect's forms with the learned potential PET-MAD (296 atoms): 131 s on 16 vCPUs (AMD EPYC).", "relaxation with r²SCAN (296 atoms): 136 s on 16 vCPUs (AMD EPYC).", "single point with r²SCAN, 3 runs (296 atoms): 256 to 1,580 s each on 32 vCPUs (AMD EPYC).", "relaxation with r²SCAN, 3 runs (296 atoms): 701 to 813 s each on 32 vCPUs (AMD EPYC, Intel Xeon).", "relaxations with a learned potential, and not DFT (296 atoms): 9 s on one shared H100.", "single point with r²SCAN (296 atoms): 20 s on one H100.", "relaxation with r²SCAN (296 atoms): 18 s on one H100.", "single point with HSE06, 2 runs (296 atoms): 221 to 263 s each on one H100.", "relaxation with HSE06, 3 runs (296 atoms): 43 to 68 s each on one H100.", "single point with HSE06 (296 atoms): 195 s on one H200.", "single point with LAK (296 atoms): 731 s on 32 vCPUs (AMD EPYC).", "single point with LAK (296 atoms): 58 s on one H100."]}